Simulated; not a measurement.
{"formula": "Mg14ZnCrO16", "space_group": "Pmmm", "property": "refractive index and optical absorption", "method": {"name": "r²SCAN+U by independent particles, moved to HSE06's gap, without excitons, local fields, phonons or spin–orbit coupling", "program": "dft", "known_error": "We have no test on magnets, and in our tests on 54 other crystals with direct gaps over 1.2 eV, it missed the refractive index measured below the gap by 3% on average."}, "notes": ["HSE06 can hold up moments and open a false gap in a compound that is really a metal, as many with one d electron or a mixed valence are.", "The onsets share the error of HSE06's gap. In our tests on 44 magnetic insulators of 3d metals, HSE06 missed the measured gap, mostly an edge of absorption, by 0.7 eV on average, and was usually too wide.", "Coordinates of k are in the reciprocal axes of the conventional cell.", "The remaining notes are on the crystal's structure and ground state.", "In our tests on oxides, the gap in r²SCAN with a U missed measured ones by 0.5 eV on average, and was about as often too wide as too narrow.", "r²SCAN+U can choose the wrong magnetic order, or give one to a crystal that really has none."], "caution": "Some of these results are doubtful; see the notes after them.", "values": {"refractive_index_at_long_wavelengths": 1.74, "electronic_permittivity": 3.04, "refractive_index_at_589_nm": 1.78, "refractive_index_at_589_nm_by_polarisation": {"along a": 1.85, "along b": 1.73, "along c": 1.76}, "birefringence_at_long_wavelengths": 0.062, "birefringence_at_589_nm": 0.12, "abbe_number": null, "onset_of_direct_absorption_at_1_per_μm_eV": 2.91, "onset_above_band_gap_eV": 0.88, "onset_of_direct_absorption_at_10_per_μm_eV": 2.93, "direct_absorption_at_589_nm_per_μm": 0, "efficiency_of_an_ideal_solar_cell_0.5_μm_thick_by_direct_absorption_percent": 2.6}, "structure": {"cell": {"a": 4.216, "b": 8.398, "c": 8.52}, "sites": [["Mg", "1a", 0, 0, 0], ["Mg", "1c", 0, 0, 0.5], ["Mg", "2o", 0.5, 0.2499, 0], ["Mg", "2p", 0.5, 0.25, 0.5], ["Mg", "2s", 0.5, 0, 0.2497], ["Mg", "2t", 0.5, 0.5, 0.2459], ["Mg", "4u", 0, 0.2507, 0.2472], ["Zn", "1e", 0, 0.5, 0], ["Cr", "1g", 0, 0.5, 0.5], ["O", "1b", 0.5, 0, 0], ["O", "1d", 0.5, 0, 0.5], ["O", "1f", 0.5, 0.5, 0], ["O", "1h", 0.5, 0.5, 0.5], ["O", "2m", 0, 0.2424, 0], ["O", "2n", 0, 0.2516, 0.5], ["O", "2q", 0, 0, 0.2523], ["O", "2r", 0, 0.5, 0.2383], ["O", "4v", 0.5, 0.2505, 0.2505]], "relaxed_in": "r²SCAN+U (U = 1 eV on Cr)", "starting_structure": "a calculated one from the Materials Project"}, "ground_state": {"method": "r²SCAN+U", "program": "dft", "energy_above_hull_meV_per_atom": 55, "magnetic_order": "ferromagnetic", "kind_of_order_is_decided_in_this_method": false}, "notes_on_the_results": {"notes": ["Every transition is moved up by 1.47 eV, which makes the least direct gap 2.91 eV, as in HSE06. The band gap in HSE06 is 2.03 eV, and without phonons nothing is absorbed between the two. The calculated cell is nearly 16 copies of a smaller one, whose bands it folds together, so the least direct gap here may be an indirect gap of that smaller cell.", "The transition across r²SCAN+U's least direct gap, at a point near k = (0.15, 0, 0.46) in this cell's folded zone, is weak: its Kane energy 2|p|²/m is 0.26 eV, as a mean over polarisations (0.78 along a, 0.00 along b and 0.00 along c). No transition at that point up to 3.0 eV higher has a mean Kane energy of 1 eV. But absorption is strong just above that gap, so the transition across the least direct gap doesn't describe the edge.", "Some polarisation reaches 1 per μm at 2.91 eV, but from 3.38 to 3.82 eV none does, and only at 6.67 eV do they all. By axis, it is first reached at 2.91 eV along a, 6.67 eV along b and 2.93 eV along c. In between, the strongest absorption falls back to 0.00 per μm, at 3.49 eV.", "Up to 10 eV, the mean ε₂, smoothed by 0.1 eV, has a peak of 1.1 at 3.0 eV.", "The mean index rises by 0.0534 from 656 to 486 nm, for an Abbe number of 14.7, which doesn't count, since with phonons the crystal would absorb some of that light across its indirect gap.", "Sunlight (AM1.5G) offers 13.9 mA/cm² above the band gap of 2.03 eV, of which a film 500 nm thick on a mirror, with no reflection at its front, absorbs 1.7 by direct transitions. With only the radiative loss of a perfect absorber with that gap, a film's efficiency would be 2.6%. That is as uncertain as the absorption near the edge.", "The shift exceeds the gap that it corrects, so the strength of the absorption near the edge is uncertain. Where that absorption is strong, the index is uncertain too, even at long wavelengths. In a magnet one shift for all transitions is crude, and those within an ion's own shell, which colour many such crystals, are missing.", "A weaker band lies below the main absorption, and the onset at 1 per μm may be either's.", "The remaining notes are on the crystal's structure and ground state.", "The magnetic order is undecided, since the lowest states are too close to rank with confidence.", "The gap depends on the order: in r²SCAN+U and on the same k-points, another state, with opposed spins and no net moment, has a gap that is 0.15 eV wider."]}, "run_times": {"this_property": ["HSE06 single point with band energies (32 atoms, 45 k-points, bands at 8 k-points, spin-polarised): 82 s on 16 vCPUs (AMD EPYC).", "r²SCAN+U single point with independent-particle optics (32 atoms, 192 k-points, 96-point k-mesh for the optics, 214 bands, k·p interpolation between the k-points, spin-polarised): 87 s on 16 vCPUs (AMD EPYC).", "r²SCAN+U single point with independent-particle optics (32 atoms, 192 k-points, 1 k-point for the optics, 44 empty bands, spin-polarised): 50 s on 16 vCPUs (AMD EPYC).", "Together these used 58 vCPU-minutes."]}}